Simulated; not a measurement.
{"material": "amorphous SiO₂/largely crystalline HfO₂ with an oxide layer of Ge, at 3.6×10¹⁴ cations/cm²", "family": "thinner and thicker dipole layers between amorphous silica and largely crystalline hafnia", "design": {"dopant": "Ge", "codopant": null, "share": 50, "cations": 4}, "added_cations_1e14_per_cm2": {"Ge": 3.63}, "method": "Learned potentials made this structure. NEP89 quenched the two films, and PET-MAD relaxed them, and then, with every mass set to 25 u, melted the middle of the stack at 5000 K, held it at 3200 K for 4.5 ps, cooled it to 1400 K in 9 ps and then to 100 K, and relaxed it. r²SCAN at 500 eV (PAW, Γ point, dipole correction) then relaxed it for up to 12 steps, towards 0.12 eV/Å. Atoms tagged 0 stayed where the potentials put them, and those tagged 2 moved as one body. The undoped stacks' and crystalline oxides' values were calculated beforehand in the DFT code, with the same PAW files. A threshold shift is the vacuum step of a blank, which is the same stack with a layer of HfO₂, less this stack's. The blank's layer has as many cations as this one. What HSE06 adds to the blank is taken from a blank with eight. No cell was tested for whether bonds still join the silica to the hafnia.", "check_against_measurements": "At this dose the method failed its check. With La, Al and Y, mean shifts from the blank were 0.165 V off, where predicting no shift gives 0.166, though the three came out in the measured order. From the stack with no layer, which wasn't the check's zero, they were 0.05 V off. The measured values were interpolated or scaled from other doses, and the other elements and quantities are unchecked at this one. No measured shift was compared for Ge.", "limits": "There is no silicon channel, gate metal or fixed charge, and the layer was put at the interface by hand. The potentials have no explicit long-range electrostatics. PET-MAD's energies favour large dipoles more than r²SCAN's do, so it probably exaggerates differences between layers. The slab's free faces can set its gap. The melt's height is fixed by an assumed volume for each oxide, which the added thickness mostly repeats.", "note": "This is one small glass. Its step scatters from glass to glass by 0.6 to 1.2 V, depending on the layer, so only the mean of many is a prediction. A state's shares are as the DFT code divides it among the atoms, and another division would give other shares.", "zero_of_the_shifts": "The blank only adds HfO₂ to HfO₂, which should shift nothing, yet its vacuum step lies 0.21 ± 0.05 V from that of the stack with no layer, for an unknown cause. So the zero of these shifts is unsure by about that much, and those from the blank were mostly more negative than the measured ones.", "threshold_shift_of_all_cells_V": {"mean": 0.013, "standard_error": 0.075, "cells": 125, "mean_from_the_stack_with_no_layer": 0.232}, "r2SCAN": {"vacuum_step_hafnia_less_silica_eV": -0.817, "slab_gap_eV": 3.847, "highest_filled_state_shares": {"O": 0.96, "Si": 0.01, "Hf": 0.02, "Ge": 0.01}, "lowest_empty_state_shares": {"O": 0.46, "Si": 0.0, "Hf": 0.43, "Ge": 0.1}, "threshold_shift_V": 0.492, "largest_force_left_eV_per_angstrom": 0.078, "dopants": {"Ge": {"effective_coordination_number": 4.33, "oxygen_bond_angstrom": 1.797, "share_of_its_oxygens_on_Si": 0.2, "share_of_its_oxygens_on_Hf": 0.67}}, "Si_O_Si_bridges": 43, "oxygens_on_one_Si": 9, "O_O_bonds": 0}, "structure_from_the_learned_potentials": {"cell_angstrom": [10.5, 10.5, 28.0], "elements": "O Si O O O O Si O O O Si O O O Si O O Si O Si O Si O O O Si O Si Si O Si Si O O O O Si O O O O O Si O O O O O Si Si Si Si O O O O O O O O Si O O Si Si Si O O Si O Si O Hf O O O Hf Hf Hf O O O Hf Hf O O O Hf Hf O O Hf O O O O Hf O O Hf Hf Hf O O O O O O Hf O Hf O O O O O Hf O Hf Hf O Hf O Hf O O O O O O Hf O Hf O O O O O Hf Hf O O O O O O Ge Ge O O O O Ge Ge O O", "tags": "101011110110010110111010100010111101110000100001001010100100000101101100222222211122122112121111122112221122211121212121212121212211221212111211111111111111", "positions_angstrom": [[7.299, 2.182, 13.801], [9.276, 6.598, 8.888], [1.186, 9.9, 10.015], [2.996, 5.014, 5.171], [8.135, 2.447, 11.182], [7.586, 8.6, 11.871], [9.74, 5.355, 13.607], [10.231, 10.196, 12.309], [1.563, 6.036, 6.902], [8.746, 6.471, 10.4], [10.429, 0.126, 10.812], [9.256, 2.443, 7.455], [2.486, 1.594, 8.895], [6.997, 10.17, 13.92], [8.118, 1.306, 7.344], [9.011, 0.055, 10.068], [4.296, 5.828, 12.542], [5.619, 5.34, 8.442], [3.305, 0.631, 11.236], [2.631, 0.101, 9.926], [8.588, 4.282, 13.141], [3.418, 9.474, 7.425], [3.996, 1.089, 13.697], [8.483, 7.932, 8.37], [9.431, 3.864, 17.113], [4.455, 5.193, 5.874], [5.246, 6.572, 5.511], [1.819, 4.564, 6.238], [7.692, 0.918, 14.752], [4.248, 5.209, 7.532], [3.635, 10.376, 12.707], [1.353, 2.726, 9.886], [2.818, 3.666, 13.719], [0.577, 4.789, 12.842], [0.328, 7.123, 8.834], [6.771, 6.271, 12.058], [6.559, 9.753, 12.408], [2.061, 3.522, 11.072], [0.644, 3.569, 8.743], [4.739, 2.2, 7.588], [10.146, 8.079, 6.46], [4.772, 8.794, 6.849], [8.129, 7.074, 11.809], [6.522, 4.073, 7.923], [7.016, 1.912, 6.31], [3.622, 9.763, 9.028], [6.17, 6.789, 7.97], [6.652, 0.398, 11.246], [5.922, 2.996, 6.832], [5.887, 7.631, 6.596], [7.768, 1.089, 10.328], [8.675, 8.676, 6.944], [0.933, 2.082, 13.056], [8.685, 10.321, 6.993], [0.369, 1.674, 10.502], [0.257, 4.085, 6.135], [2.465, 3.141, 6.76], [9.247, 6.774, 12.937], [2.119, 8.528, 7.278], [7.323, 1.287, 8.759], [10.026, 3.853, 7.589], [3.101, 0.407, 6.692], [5.366, 3.873, 5.572], [5.58, 5.284, 11.685], [0.922, 7.451, 7.341], [7.552, 3.179, 12.568], [6.107, 3.814, 12.124], [9.201, 5.213, 7.989], [1.556, 3.522, 12.695], [5.334, 5.298, 10.039], [3.167, 1.871, 7.44], [7.318, 8.254, 6.106], [9.779, 2.338, 21.299], [8.424, 9.342, 22.76], [3.173, 5.837, 22.77], [8.423, 5.837, 22.761], [9.792, 5.836, 21.293], [7.122, 4.085, 22.399], [9.791, 9.339, 21.291], [4.271, 6.116, 19.072], [4.652, 0.27, 17.345], [4.245, 4.153, 17.528], [1.877, 7.587, 22.4], [7.128, 7.588, 22.391], [3.745, 8.131, 17.056], [8.365, 0.602, 20.81], [5.974, 2.34, 22.828], [0.335, 2.398, 17.177], [7.988, 7.617, 18.674], [3.115, 4.08, 20.819], [7.018, 5.825, 18.817], [1.869, 0.59, 22.407], [9.285, 7.634, 17.151], [9.455, 9.293, 19.171], [6.264, 7.705, 17.361], [1.677, 5.774, 18.973], [0.631, 0.318, 13.978], [0.721, 2.338, 22.829], [5.644, 4.085, 21.015], [5.592, 2.36, 17.293], [2.729, 4.064, 18.696], [4.539, 5.838, 21.297], [0.396, 4.085, 21.017], [5.984, 5.843, 22.819], [1.746, 9.486, 18.629], [7.066, 2.217, 18.836], [3.128, 7.59, 20.815], [5.643, 0.592, 21.015], [4.527, 2.339, 21.306], [1.814, 2.09, 18.53], [3.132, 0.55, 18.759], [7.156, 1.161, 16.304], [5.985, 9.336, 22.821], [2.22, 9.801, 13.15], [5.654, 7.589, 21.003], [3.968, 8.245, 14.453], [7.122, 0.59, 22.398], [6.951, 9.622, 18.598], [4.539, 9.339, 21.299], [0.164, 9.124, 17.398], [3.165, 2.341, 22.788], [2.737, 7.476, 18.763], [8.366, 4.079, 20.811], [8.132, 4.051, 18.651], [0.732, 5.841, 22.824], [1.63, 1.661, 15.565], [3.173, 9.341, 22.771], [4.313, 2.222, 19.147], [0.395, 0.592, 21.016], [3.114, 0.601, 20.82], [5.52, 5.691, 17.312], [4.953, 9.454, 12.394], [1.87, 4.085, 22.406], [8.416, 2.34, 22.779], [9.922, 0.523, 17.295], [0.406, 7.588, 21.006], [6.728, 4.057, 17.098], [8.379, 7.59, 20.806], [8.33, 0.668, 18.655], [0.076, 5.7, 17.126], [9.619, 2.346, 19.14], [0.731, 9.335, 22.822], [1.432, 4.142, 17.072], [1.37, 7.384, 17.098], [1.25, 9.338, 15.567], [2.444, 6.369, 14.943], [5.344, 9.165, 17.76], [3.138, 2.243, 14.705], [9.499, 5.78, 18.996], [4.282, 9.199, 19.247], [9.302, 0.685, 14.758], [4.423, 2.474, 15.773], [4.091, 6.455, 14.196], [2.56, 8.054, 15.584], [5.253, 5.85, 15.336], [10.027, 5.595, 15.176]]}, "structure_after_r2SCAN": {"cell_angstrom": [10.5, 10.5, 28.0], "elements": "O Si O O O O Si O O O Si O O O Si O O Si O Si O Si O O O Si O Si Si O Si Si O O O O Si O O O O O Si O O O O O Si Si Si Si O O O O O O O O Si O O Si Si Si O O Si O Si O Hf O O O Hf Hf Hf O O O Hf Hf O O O Hf Hf O O Hf O O O O Hf O O Hf Hf Hf O O O O O O Hf O Hf O O O O O Hf O Hf Hf O Hf O Hf O O O O O O Hf O Hf O O O O O Hf Hf O O O O O O Ge Ge O O O O Ge Ge O O", "tags": "101011110110010110111010100010111101110000100001001010100100000101101100222222211122122112121111122112221122211121212121212121212211221212111211111111111111", "positions_angstrom": [[7.396, 1.952, 13.759], [9.276, 6.598, 8.888], [1.195, 9.862, 9.882], [2.996, 5.014, 5.171], [8.233, 2.228, 11.173], [7.638, 8.397, 11.797], [9.838, 5.115, 13.499], [10.236, 10.029, 12.144], [1.563, 6.036, 6.902], [8.721, 6.337, 10.359], [10.421, 0.034, 10.674], [9.256, 2.443, 7.455], [2.486, 1.594, 8.895], [7.006, 9.937, 13.802], [8.118, 1.306, 7.344], [9.017, -0.081, 9.916], [4.311, 5.511, 12.395], [5.619, 5.34, 8.442], [3.335, 0.546, 11.221], [2.623, 0.086, 9.906], [8.661, 4.069, 13.069], [3.418, 9.474, 7.425], [4.033, 0.617, 13.677], [8.483, 7.932, 8.37], [9.606, 3.478, 16.862], [4.455, 5.193, 5.874], [5.246, 6.572, 5.511], [1.819, 4.564, 6.238], [7.809, 0.624, 14.611], [4.248, 5.209, 7.532], [3.661, 10.048, 12.55], [1.339, 2.658, 9.836], [2.955, 3.342, 13.614], [0.667, 4.521, 12.753], [0.328, 7.123, 8.834], [6.822, 6.061, 12.118], [6.579, 9.529, 12.287], [2.146, 3.346, 11.014], [0.644, 3.569, 8.743], [4.739, 2.2, 7.588], [10.146, 8.079, 6.46], [4.772, 8.794, 6.849], [8.164, 6.876, 11.802], [6.522, 4.073, 7.923], [7.016, 1.912, 6.31], [3.622, 9.763, 9.028], [6.17, 6.789, 7.97], [6.685, 0.206, 11.164], [5.922, 2.996, 6.832], [5.887, 7.631, 6.596], [7.792, 0.939, 10.278], [8.675, 8.676, 6.944], [1.043, 1.812, 12.943], [8.685, 10.321, 6.993], [0.323, 1.604, 10.399], [0.257, 4.085, 6.135], [2.465, 3.141, 6.76], [9.343, 6.549, 12.86], [2.119, 8.528, 7.278], [7.323, 1.287, 8.759], [10.026, 3.853, 7.589], [3.101, 0.407, 6.692], [5.366, 3.873, 5.572], [5.668, 5.064, 11.637], [0.922, 7.451, 7.341], [7.631, 2.958, 12.53], [6.203, 3.586, 12.029], [9.201, 5.213, 7.989], [1.662, 3.264, 12.625], [5.4, 5.218, 10.022], [3.167, 1.871, 7.44], [7.318, 8.254, 6.106], [9.968, 1.921, 21.028], [8.614, 8.924, 22.489], [3.363, 5.42, 22.498], [8.613, 5.42, 22.49], [9.981, 5.419, 21.021], [7.312, 3.668, 22.127], [9.981, 8.922, 21.02], [4.481, 5.768, 18.793], [4.812, -0.113, 17.074], [4.448, 3.762, 17.343], [2.066, 7.17, 22.128], [7.318, 7.171, 22.12], [3.892, 7.786, 16.8], [8.555, 0.184, 20.538], [6.164, 1.922, 22.556], [0.478, 2.001, 16.981], [8.132, 7.255, 18.42], [3.305, 3.663, 20.547], [7.219, 5.437, 18.554], [2.059, 0.172, 22.135], [9.447, 7.248, 16.944], [9.603, 8.909, 18.916], [6.427, 7.315, 17.088], [1.88, 5.367, 18.704], [0.74, 0.011, 13.8], [0.911, 1.921, 22.558], [5.834, 3.668, 20.743], [5.747, 1.983, 17.105], [2.895, 3.633, 18.447], [4.729, 5.421, 21.026], [0.585, 3.668, 20.745], [6.173, 5.426, 22.548], [1.911, 9.093, 18.414], [7.233, 1.843, 18.638], [3.318, 7.173, 20.544], [5.833, 0.175, 20.744], [4.717, 1.922, 21.035], [1.987, 1.679, 18.303], [3.291, 0.134, 18.498], [7.355, 0.773, 16.194], [6.174, 8.919, 22.55], [2.228, 9.428, 12.855], [5.844, 7.172, 20.732], [4.04, 7.904, 14.212], [7.312, 0.173, 22.127], [7.104, 9.223, 18.332], [4.728, 8.922, 21.028], [0.313, 8.738, 17.193], [3.355, 1.924, 22.516], [2.929, 7.084, 18.514], [8.556, 3.662, 20.539], [8.31, 3.658, 18.395], [0.922, 5.424, 22.552], [1.78, 1.272, 15.398], [3.362, 8.924, 22.5], [4.479, 1.803, 18.889], [0.585, 0.175, 20.744], [3.304, 0.184, 20.549], [5.715, 5.292, 17.069], [4.99, 9.178, 12.174], [2.06, 3.668, 22.134], [8.605, 1.922, 22.507], [10.077, 0.124, 17.039], [0.596, 7.171, 20.735], [6.911, 3.654, 16.846], [8.568, 7.173, 20.534], [8.462, 0.28, 18.369], [0.283, 5.309, 16.954], [9.795, 1.938, 18.866], [0.921, 8.918, 22.551], [1.609, 3.722, 16.832], [1.523, 7.031, 16.889], [1.371, 8.997, 15.347], [2.538, 6.016, 14.777], [5.491, 8.772, 17.469], [3.269, 1.901, 14.576], [9.707, 5.352, 18.776], [4.47, 8.799, 18.98], [9.409, 0.382, 14.564], [4.619, 2.152, 15.555], [4.167, 6.113, 14.036], [2.662, 7.716, 15.372], [5.359, 5.479, 15.112], [10.15, 5.319, 15.049]]}, "run_times": ["melt and quench of 2 cells with the learned potential PET-MAD, 64 runs (156 atoms): 2,518 to 5,607 s each on 4 vCPUs (AMD EPYC, Intel Xeon).", "r²SCAN relaxation, 128 runs (156 atoms): 89 to 1,239 s each on 16 vCPUs (AMD EPYC, Intel Xeon).", "HSE06 single point, 3 runs (156 atoms): 444 to 1,556 s each on 16 vCPUs (AMD EPYC, Intel Xeon)."]}